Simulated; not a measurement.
{"material": "amorphous In₅₅Zn₄₅ oxide", "family": "amorphous oxide semiconductors", "design": {"base": "In", "second": "Zn", "second_percent": 45, "third": null, "third_percent": 0, "fourth": null, "fourth_percent": 0}, "nominal_atomic_percent": {"In": 24.18, "O": 56.04, "Zn": 19.78}, "method": "The learned potential PET-MAD-S 1.6 cooled 6 melts of about 99 atoms (starting temperature 2900 to 3400 K) at 65 to 220 K/ps, with its pressure corrected to DFT's, to 45% of their starting temperature, and then to 300 K in a few ps. r²SCAN+rVV10 then relaxed each glass's atoms and volume at 0 K. Springs kept the hot anions from pairing. So fast a quench leaves more disorder than a real glass has, and the composition may really crystallise or unmix. VASP then calculated the cells in r²SCAN+rVV10 at one k-point, without spin. A cell counts as relaxed if no force is over 0.15 eV/Å. A learned potential proposes how the ions follow a strain or a field, and directions in which it slides are pinned. That can leave one cell's modulus a fifth too high. The moduli are Voigt's averages, an upper bound. Neighbours are counted within 1.32 times the cation's usual distance to its three nearest anions, and their means are over the cations. The mean bond length averages each kind of bond's median. The formation energy is from the elements' crystals and molecules, whose runs had their own cutoff and k-meshes, with no correction. The electrons' responses are plain r²SCAN's. The spectrum is of independent electrons on a finer mesh, with the empty bands raised by HSE06's shift. Tauc's line is fitted where α is 30,000 to 200,000 per cm, and no gap is given where it ends well below the cells' lowest transitions. The index is at 633 nm, from ε∞ in a finite field, with that spectrum's dispersion.", "check_against_measurements": {"summary": "Against measurements on dense films and bulk glasses of oxides and oxynitrides, this method's mean error, and its root-mean-square error in a change, were: density 1% low and 5% (45 cases); Young's modulus 18% low and 21% (29 cases); index 1% high and 3% (34 cases); dielectric constant κ 3% low and 37% (76 cases); Tauc gap 13% low and 23% (31 cases, and 1 with no value). Over amorphous materials of all sorts, they were 1% high and 2% for 50 bond lengths, and 1% high and 13% for 53 coordination numbers. No formation energy or thermal conductivity was compared.", "properties": {"density": {"bar": "met", "least_change_taken_as_resolved": "12%"}, "Young's modulus": {"bar": "missed, with an error in a change of 21% (23% among films), against a bar of 11% and 64% for predicting no change", "least_change_taken_as_resolved": "26%"}, "refractive index": {"bar": "missed, with an error in a change of 4.1% among films, against a bar of 3.5% and 19% for predicting no change", "least_change_taken_as_resolved": "7%"}, "dielectric constant κ": {"bar": "missed, with an error in a change of 37% (45% among films), against a bar of 15% and 90% for predicting no change", "least_change_taken_as_resolved": "57%"}, "mean bond length": {"bar": "missed, with an error in a change of 2.7% among films, against a bar of 2% and 22% for predicting no change", "least_change_taken_as_resolved": "4%"}, "mean coordination number": {"bar": "missed, with an error in a change of 13% (15% among films), against a bar of 10% and 69% for predicting no change", "least_change_taken_as_resolved": "17%"}}}, "density_g_per_cm3": {"mean": 6.389, "standard_error": 0.029, "cells": 6}, "youngs_modulus_gpa": {"mean": 98.079, "standard_error": 2.258, "cells": 6}, "static_dielectric_constant": {"mean": 14.875, "standard_error": 0.626, "cells": 4}, "mean_coordination": {"mean": 4.962, "standard_error": 0.036, "cells": 6}, "mean_bond_length_angstrom": {"mean": 2.095, "standard_error": 0.003, "cells": 6}, "formation_energy_ev_per_atom": {"mean": -1.666, "standard_error": 0.003, "cells": 6}, "reuss_lower_bound_on_youngs_modulus_gpa": 92.127, "neighbours": {"In": {"O": {"number": 5.5, "median_distance_angstrom": 2.159}}, "O": {"In": {"number": 2.371, "median_distance_angstrom": 2.159}, "Zn": {"number": 1.521, "median_distance_angstrom": 1.994}}, "Zn": {"O": {"number": 4.305, "median_distance_angstrom": 1.994}}}, "run_times": ["melt and quench on the learned potential PET-MAD-S 1.6, 6 runs (98 to 100 atoms): 5,509 to 9,706 s each on 4 vCPUs (AMD EPYC, Intel Xeon).", "r²SCAN+rVV10 relaxation in VASP, 6 runs (98 to 100 atoms): 1,051 to 4,420 s each on 16 vCPUs (AMD EPYC).", "r²SCAN response to a field in VASP, 4 runs (98 to 100 atoms): 3,193 to 4,821 s each on 16 vCPUs (AMD EPYC).", "r²SCAN+rVV10 force constants in VASP, 4 runs (98 to 100 atoms): 1,551 to 1,962 s each on 16 vCPUs (AMD EPYC, Intel Xeon).", "r²SCAN+rVV10 elastic constants in VASP, 6 runs (98 to 100 atoms): 2,269 to 5,732 s each on 16 vCPUs (AMD EPYC, Intel Xeon).", "HSE06 levels in VASP, 4 runs (98 to 100 atoms): 286 to 470 s each on 16 vCPUs (AMD EPYC).", "r²SCAN optical spectrum in VASP, 4 runs (98 to 100 atoms): 1,466 to 2,830 s each on 16 vCPUs (AMD EPYC)."]}